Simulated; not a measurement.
{"formula": "CaHAsO4", "space_group": "P2/c", "property": "relaxed structure and formation energy", "method": {"name": "r²SCAN", "program": "dft", "known_error": "On oxides and halides in our tests, it missed measured formation enthalpies by 0.07 eV per atom and volumes by 1% on average. Its competing phases and elements may have used any of our builds. Put on one zero, their energies agreed within 0.13 meV per atom in nine of ten, but about one magnetic run in fifty ended in another state."}, "notes": ["A learned potential took the relaxation's first steps, and DFT finished it. No distortion of lower symmetry was looked for, except any that an order of spins or orbitals brings, so the crystal may be unstable against one.", "The hull is built from a list of measured and predicted phases of these elements, in the same method. Most of those were relaxed by a learned potential and then loosely by DFT, which in a few left the potential's cell as it was.", "A label such as O1 counts that element's sites, in the structure's order.", "Our list of phases has no other structure of this formula, so none was compared.", "The gap in r²SCAN is typically 20 to 30% too narrow, by our tests."], "values": {"formation_energy_eV_per_atom": -1.977, "energy_above_hull_meV_per_atom": 36, "cohesive_energy_eV_per_atom": 4.64, "band_gap_eV": 4.39, "gap_is_direct": true, "least_direct_gap_eV": 4.39, "density_g_per_cm3": 3.61, "volume_Å3_per_atom": 11.84, "magnetic_order": "none", "dimensions_of_bonding": 3, "is_polar": false, "nearest_neighbours_Å": {"H–O": 1.2, "As–O": 1.67, "Ca–O": 2.36}, "neighbours": {"Ca": "8 O (6 at 2.36 to 2.47 and 2 at 3.31 Å) [4 more O at 3.76 to 3.84 Å]", "H": "2 O at 1.20 Å (180° apart)", "As": "4 O (2 at 1.67 and 2 at 1.73 Å) [AsO₄ tetrahedron, angles 105 to 122°]", "O1": "1 As at 1.67 Å and 2 Ca at 2.36 and 2.37 Å", "O2": "1 H at 1.20 Å, 1 As at 1.73 Å and 2 Ca at 2.47 and 3.31 Å"}, "shortest_distances_of_other_pairs_Å": {"Ca–As": 3.57, "Ca–Ca": 3.8}, "lowest_mixture_of_other_formulas": [{"formula": "Ca5(AsO4)3(OH)", "space_group": "P6_3", "share_of_atoms": 0.449, "formation_energy_eV_per_atom": -2.474, "structure_is_from": "the Materials Project"}, {"formula": "CaAs2O6", "space_group": "P-31m", "share_of_atoms": 0.367, "formation_energy_eV_per_atom": -1.935, "structure_is_from": "the Materials Project"}, {"formula": "H2O", "space_group": "Cmc2_1", "share_of_atoms": 0.184, "formation_energy_eV_per_atom": -1.045, "structure_is_from": "the Materials Project"}], "energy_above_that_mixture_meV_per_atom": 36}, "measured": ["Measured on CaHAsO4 (weilite, P-1): density 3.48 g/cm³.", "Measured on CaHAsO4 (weilite, P-1): density 3.541 g/cm³ (single crystal, X-ray density).", "Measured on CaHAsO4 (weilite, P-1): density 3.48 g/cm³ (measured specific gravity)."], "structure": {"cell": {"a": 4.756, "b": 6.424, "c": 5.428, "beta": 90.34}, "sites": [["Ca", "2e", 0, 0.2066, 0.25], ["H", "2b", 0.5, 0.5, 0], ["As", "2f", 0.5, 0.7919, 0.25], ["O", "4g", 0.2522, 0.0828, 0.9077], ["O", "4g", 0.3244, 0.3718, 0.5485]], "relaxed_in": "r²SCAN", "before_relaxation": {"source": "a calculated one from the Open Quantum Materials Database", "space_group": "P2/c", "cell": {"a": 4.742, "b": 6.223, "c": 5.441, "beta": 90.44}, "sites": [["Ca", "2e", 0, 0.2243, 0.25], ["H", "2b", 0.5, 0.5, 0], ["As", "2f", 0.5, 0.7964, 0.25], ["O", "4g", 0.25, 0.0778, 0.9187], ["O", "4g", 0.311, 0.381, 0.5579]]}}, "notes_on_the_results": {"notes": ["Through its 8 O, Ca shares edges with 4 Ca, and corners with 8 As. Through its 4 O, As shares corners with 8 Ca.", "The formation energy is relative to fcc Ca, H₂ molecules, black As (not its usual form) and O₂ molecules.", "No moments survive from a start with parallel spins.", "The band gap is direct, at Γ. The valence bands are as high at the zone-boundary point k = (0, 0.5, 0), to within 0.01 eV. Here k is in the reciprocal axes of the conventional cell."]}, "run_times": {"relaxation_and_ground_state": ["The learned potential PET-MAD, first guess at the structure, which DFT may not use (14 atoms): 15 s on 4 vCPUs (AMD EPYC).", "r²SCAN single point, 2 runs (14 atoms): 12 s (60 k-points, spin-polarised) and 26 s (240 k-points) on 4 vCPUs (Intel Xeon).", "r²SCAN relaxation (14 atoms, 60 k-points, 6 steps): 7 s on 16 vCPUs (Intel Xeon).", "r²SCAN single point with band energies (14 atoms, 60 k-points, bands at 128 k-points): 7 s on 16 vCPUs (Intel Xeon).", "r²SCAN single point with band energies (14 atoms, 60 k-points, bands at 10 k-points): 11 s on 4 vCPUs (Intel Xeon).", "Together these used 8.0 vCPU-minutes."]}}